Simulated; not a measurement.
{"material": "amorphous SiO₂/largely crystalline HfO₂ with an oxide layer of 50% Be and 50% V", "family": "dipole layers between amorphous silica and largely crystalline hafnia", "design": {"dopant": "V", "codopant": "Be", "share": 50}, "added_cations_1e14_per_cm2": {"Be": 3.63, "V": 3.63}, "method": "Learned potentials made this structure. NEP89 quenched the two films, and PET-MAD relaxed them, and then, with every mass set to 25 u, melted the middle of the stack at 5000 K, held it at 3200 K for 4.5 ps, cooled it to 1400 K in 9 ps and then to 100 K, and relaxed it. r²SCAN at 500 eV (PAW, Γ point, dipole correction) then relaxed it for up to 12 steps, towards 0.12 eV/Å. Atoms tagged 0 stayed where the potentials put them, and those tagged 2 moved as one body. The undoped stacks' and crystalline oxides' values were calculated beforehand in the DFT code, with the same PAW files. A threshold shift is the vacuum step of a blank, which is the same stack with a layer of HfO₂, less this stack's.", "check_against_measurements": "This method missed its check: for six elements, differences between mean shifts were 0.32 V off, where 0.25 was allowed and predicting no change gives 0.44. That supports a large change's direction, and not its size. The other quantities are unchecked. No measured shift was compared for Be. No measured shift was compared for V.", "limits": "There is no silicon channel, gate metal or fixed charge, and the layer was put at the interface by hand. The potentials have no explicit long-range electrostatics. PET-MAD's energies favour large dipoles more than r²SCAN's do, so it probably exaggerates differences between layers. The slab's free faces can set its gap. The melt's height is fixed by an assumed volume for each oxide, which the added thickness mostly repeats.", "note": "This is one small glass. Its step scatters from glass to glass by 0.6 to 1.2 V, depending on the layer, so only the mean of many is a prediction. A state's shares are as the DFT code divides it among the atoms, and another division would give other shares.", "zero_of_the_shifts": "The blank only adds HfO₂ to HfO₂, which should shift nothing, yet its vacuum step lies 0.26 ± 0.05 V from that of the stack with no layer, for an unknown cause. So the zero of these shifts is unsure by about that much, and those from the blank were mostly more negative than the measured ones.", "threshold_shift_of_all_cells_V": {"mean": 0.004, "standard_error": 0.084, "cells": 123, "mean_from_the_stack_with_no_layer": 0.261}, "r2SCAN": {"vacuum_step_hafnia_less_silica_eV": -1.764, "slab_gap_eV": 2.802, "highest_filled_state_shares": {"O": 0.95, "Si": 0.01, "Hf": 0.03, "V": 0.01, "Be": 0.01}, "lowest_empty_state_shares": {"O": 0.27, "Si": 0.0, "Hf": 0.04, "V": 0.68, "Be": 0.0}, "threshold_shift_V": -0.239, "largest_force_left_eV_per_angstrom": 0.079, "dopants": {"Be": {"effective_coordination_number": 3.43, "oxygen_bond_angstrom": 1.595, "share_of_its_oxygens_on_Si": 0.09, "share_of_its_oxygens_on_Hf": 0.45}, "V": {"effective_coordination_number": 3.91, "oxygen_bond_angstrom": 1.698, "share_of_its_oxygens_on_Si": 0.06, "share_of_its_oxygens_on_Hf": 0.62}}, "Si_O_Si_bridges": 45, "oxygens_on_one_Si": 6, "O_O_bonds": 0}, "structure_from_the_learned_potentials": {"cell_angstrom": [10.5, 10.5, 30.0], "elements": "O O Si O Si Si Si O O O O Si O O O O O O O Si O Si O Si O Si Si O O Si O Si O O O O O Si O O Si O Si Si O O Si O O O O Si Si O O O Si O Si O O O O O O O O Si O Si Si O Hf O O Hf O Hf O O Hf O Hf O O O O O Hf Hf O O Hf O O O O Hf O O Hf O O O O O O O Hf Hf O O O O Hf O Hf O Hf Hf O O Hf Hf Hf O O Hf O O Hf O Hf O O O O Hf O Hf O O O O O O O V Be O O O O V O O O V O V O Be Be O O Be", "tags": "0111000110110110100101010110110110111100010001011111101100011000100111012211111112222121122112112121121111221221212222211222112122222111221121211111111111111111111111", "positions_angstrom": [[1.367, 3.552, 9.51], [1.267, 4.908, 11.857], [6.758, 5.068, 9.999], [4.916, 4.628, 12.549], [2.68, 0.043, 7.715], [1.785, 3.06, 8.014], [7.221, 2.867, 6.399], [4.635, 9.877, 13.496], [8.756, 9.038, 11.395], [1.906, 1.447, 7.947], [6.178, 10.264, 11.611], [3.988, 8.538, 12.8], [5.672, 4.278, 9.102], [6.867, 5.852, 19.573], [4.951, 7.26, 13.108], [3.459, 10.0, 9.061], [3.136, 3.746, 14.044], [0.466, 3.497, 7.089], [2.461, 7.602, 9.041], [0.661, 0.93, 12.985], [6.526, 1.433, 5.998], [10.297, 6.035, 15.636], [8.234, 2.994, 7.751], [7.666, 10.186, 10.966], [9.153, 5.465, 7.021], [5.708, 6.005, 12.449], [8.321, 1.556, 13.077], [6.089, 9.77, 7.232], [8.332, 1.101, 11.485], [5.644, 0.525, 12.958], [8.081, 5.749, 9.339], [10.384, 8.911, 11.275], [0.888, 2.221, 11.995], [5.876, 3.805, 6.612], [0.56, 10.062, 12.151], [0.304, 7.405, 11.707], [6.033, 6.253, 10.874], [1.604, 3.462, 11.153], [10.291, 7.312, 8.334], [7.688, 7.738, 7.809], [4.943, 3.433, 7.922], [9.732, 1.134, 13.74], [8.811, 6.591, 8.142], [9.366, 3.856, 6.869], [3.839, 0.305, 6.567], [3.774, 8.525, 11.198], [5.399, 0.698, 6.964], [3.172, 3.169, 11.37], [9.301, 5.25, 12.002], [7.092, 5.629, 13.246], [2.521, 8.454, 13.476], [0.163, 5.964, 12.437], [7.982, 4.49, 12.466], [5.242, 8.067, 9.022], [7.276, 3.993, 11.094], [1.773, 0.491, 14.12], [3.756, 8.474, 9.593], [8.5, 3.417, 5.479], [6.584, 8.789, 8.399], [4.871, 1.941, 12.859], [0.08, 6.222, 14.048], [1.533, 9.385, 7.418], [3.312, 3.668, 7.712], [7.314, 9.8, 9.448], [7.033, 0.83, 13.778], [0.505, 9.265, 9.811], [5.182, 1.82, 8.154], [1.892, 9.423, 14.648], [8.222, 3.154, 13.321], [3.997, 3.325, 12.761], [1.046, 8.33, 8.597], [0.411, 8.881, 15.106], [8.441, 9.609, 22.986], [4.943, 0.545, 24.514], [6.786, 0.832, 19.062], [9.997, 9.163, 16.831], [1.296, 9.261, 20.81], [4.995, 5.339, 19.063], [10.263, 5.489, 19.345], [3.243, 3.981, 18.708], [0.215, 7.499, 20.316], [10.189, 5.477, 22.705], [1.437, 4.358, 22.99], [3.191, 0.221, 22.702], [3.19, 5.468, 22.696], [7.077, 3.134, 16.155], [10.191, 0.226, 22.694], [5.004, 1.682, 20.576], [10.136, 3.506, 20.099], [6.691, 6.944, 24.087], [1.439, 0.543, 24.515], [3.696, 6.837, 18.441], [1.271, 10.459, 19.097], [1.436, 2.985, 24.465], [9.528, 1.918, 16.58], [8.105, 9.664, 16.383], [4.936, 2.987, 24.469], [6.68, 2.838, 20.295], [3.189, 2.943, 22.508], [6.013, 5.485, 17.14], [4.613, 0.237, 19.171], [8.438, 5.797, 24.521], [4.918, 6.779, 20.627], [1.456, 3.85, 20.894], [1.892, 6.622, 20.618], [2.701, 1.067, 19.99], [10.19, 8.2, 22.508], [6.69, 8.198, 22.504], [6.711, 7.758, 20.455], [10.191, 6.947, 24.093], [4.94, 5.795, 24.51], [5.077, 9.313, 20.646], [10.191, 2.95, 22.507], [8.329, 4.108, 20.902], [3.191, 6.942, 24.083], [3.19, 8.194, 22.5], [10.192, 1.693, 24.088], [6.692, 0.226, 22.697], [6.691, 1.691, 24.092], [3.227, 2.898, 20.482], [8.72, 7.277, 20.113], [8.442, 0.543, 24.514], [1.44, 9.608, 22.986], [3.191, 1.692, 24.093], [2.691, 7.295, 16.795], [4.948, 4.153, 20.835], [8.44, 8.239, 24.46], [3.31, 7.943, 20.319], [4.94, 8.236, 24.458], [8.442, 2.985, 24.462], [4.94, 4.354, 22.99], [6.691, 5.473, 22.698], [8.441, 4.36, 22.992], [7.039, 8.16, 18.42], [0.642, 8.251, 18.39], [5.923, 3.478, 18.558], [1.442, 8.237, 24.459], [4.942, 9.608, 22.986], [3.783, 1.462, 17.687], [8.54, 6.017, 18.481], [1.442, 5.796, 24.516], [4.402, 3.683, 16.239], [6.685, 2.946, 22.511], [2.828, 9.049, 15.929], [9.541, 10.16, 18.795], [1.648, 2.789, 16.665], [9.508, 4.613, 15.744], [8.264, 0.294, 19.726], [3.69, 4.623, 15.142], [1.225, 6.082, 16.376], [8.686, 1.738, 20.482], [9.325, 6.996, 16.638], [6.028, 7.786, 15.841], [6.625, 8.936, 16.92], [0.86, 0.19, 17.128], [3.074, 9.376, 18.839], [5.394, 9.96, 17.371], [3.195, 2.94, 17.249], [8.005, 9.557, 20.873], [8.67, 3.328, 16.595], [0.441, 2.021, 18.918], [5.935, 3.88, 16.978], [5.392, 6.415, 16.094], [3.9, 6.13, 15.642], [8.668, 3.892, 18.262], [0.49, 1.768, 17.255]]}, "structure_after_r2SCAN": {"cell_angstrom": [10.5, 10.5, 30.0], "elements": "O O Si O Si Si Si O O O O Si O O O O O O O Si O Si O Si O Si Si O O Si O Si O O O O O Si O O Si O Si Si O O Si O O O O Si Si O O O Si O Si O O O O O O O O Si O Si Si O Hf O O Hf O Hf O O Hf O Hf O O O O O Hf Hf O O Hf O O O O Hf O O Hf O O O O O O O Hf Hf O O O O Hf O Hf O Hf Hf O O Hf Hf Hf O O Hf O O Hf O Hf O O O O Hf O Hf O O O O O O O V Be O O O O V O O O V O V O Be Be O O Be", "tags": "0111000110110110100101010110110110111100010001011111101100011000100111012211111112222121122112112121121111221221212222211222112122222111221121211111111111111111111111", "positions_angstrom": [[1.367, 3.552, 9.51], [1.357, 4.826, 11.856], [6.778, 5.039, 9.99], [4.956, 4.545, 12.535], [2.68, 0.043, 7.715], [1.785, 3.06, 8.014], [7.221, 2.867, 6.399], [4.673, 9.799, 13.516], [8.786, 8.927, 11.36], [1.906, 1.447, 7.947], [6.247, 10.103, 11.66], [4.053, 8.468, 12.778], [5.672, 4.278, 9.102], [7.191, 5.516, 19.522], [5.005, 7.193, 13.091], [3.459, 10.0, 9.061], [3.268, 3.537, 14.046], [0.466, 3.497, 7.089], [2.461, 7.602, 9.041], [0.727, 0.837, 12.991], [6.526, 1.433, 5.998], [10.578, 5.812, 15.603], [8.234, 2.994, 7.751], [7.709, 10.091, 10.97], [9.153, 5.465, 7.021], [5.746, 5.927, 12.445], [8.372, 1.467, 13.075], [6.089, 9.77, 7.232], [8.372, 1.002, 11.492], [5.716, 0.415, 12.969], [8.081, 5.749, 9.339], [10.413, 8.832, 11.268], [0.971, 2.123, 11.986], [5.876, 3.805, 6.612], [0.566, 9.962, 12.18], [0.341, 7.317, 11.67], [6.054, 6.206, 10.879], [1.662, 3.382, 11.14], [10.291, 7.312, 8.334], [7.688, 7.738, 7.809], [4.943, 3.433, 7.922], [9.799, 1.096, 13.736], [8.811, 6.591, 8.142], [9.366, 3.856, 6.869], [3.839, 0.305, 6.567], [3.817, 8.515, 11.188], [5.399, 0.698, 6.964], [3.234, 3.076, 11.33], [9.378, 5.141, 12.014], [7.137, 5.538, 13.226], [2.573, 8.341, 13.407], [0.242, 5.876, 12.408], [8.032, 4.407, 12.435], [5.242, 8.067, 9.022], [7.325, 3.948, 11.053], [1.848, 0.367, 14.111], [3.756, 8.474, 9.593], [8.5, 3.417, 5.479], [6.584, 8.789, 8.399], [4.986, 1.839, 12.765], [0.213, 6.102, 14.023], [1.533, 9.385, 7.418], [3.312, 3.668, 7.712], [7.314, 9.8, 9.448], [7.101, 0.726, 13.793], [0.505, 9.265, 9.811], [5.182, 1.82, 8.154], [1.998, 9.287, 14.614], [8.236, 3.065, 13.285], [4.082, 3.201, 12.71], [1.046, 8.33, 8.597], [0.524, 8.741, 15.05], [8.784, 9.26, 22.931], [5.286, 0.196, 24.458], [7.106, 0.52, 19.011], [10.258, 8.881, 16.836], [1.635, 8.931, 20.769], [5.316, 5.026, 18.985], [10.598, 5.167, 19.314], [3.59, 3.658, 18.648], [0.536, 7.167, 20.294], [10.531, 5.128, 22.649], [1.779, 4.009, 22.935], [3.534, -0.128, 22.646], [3.532, 5.119, 22.64], [7.444, 2.838, 16.101], [10.534, -0.123, 22.638], [5.343, 1.368, 20.515], [10.484, 3.193, 20.064], [7.033, 6.595, 24.031], [1.781, 0.194, 24.459], [4.011, 6.518, 18.37], [1.612, 10.133, 19.063], [1.779, 2.636, 24.409], [9.87, 1.596, 16.565], [8.372, 9.386, 16.373], [5.278, 2.638, 24.413], [7.01, 2.531, 20.223], [3.531, 2.594, 22.453], [6.35, 5.171, 17.071], [4.937, -0.091, 19.132], [8.78, 5.448, 24.465], [5.237, 6.438, 20.564], [1.805, 3.518, 20.848], [2.22, 6.293, 20.571], [3.055, 0.727, 19.947], [10.532, 7.851, 22.452], [7.032, 7.849, 22.448], [7.033, 7.414, 20.406], [10.533, 6.598, 24.037], [5.283, 5.446, 24.454], [5.395, 8.98, 20.597], [10.534, 2.601, 22.451], [8.67, 3.8, 20.846], [3.534, 6.593, 24.028], [3.533, 7.845, 22.444], [10.534, 1.344, 24.033], [7.034, -0.124, 22.641], [7.034, 1.342, 24.036], [3.572, 2.571, 20.425], [9.04, 6.947, 20.051], [8.784, 0.194, 24.459], [1.783, 9.259, 22.93], [3.533, 1.342, 24.037], [3.052, 7.074, 16.703], [5.287, 3.827, 20.771], [8.782, 7.89, 24.404], [3.634, 7.604, 20.248], [5.282, 7.887, 24.402], [8.785, 2.636, 24.407], [5.282, 4.004, 22.934], [7.034, 5.124, 22.643], [8.783, 4.011, 22.936], [7.31, 7.845, 18.378], [0.92, 7.976, 18.394], [6.26, 3.16, 18.484], [1.785, 7.888, 24.403], [5.284, 9.258, 22.93], [4.116, 1.15, 17.64], [8.865, 5.679, 18.448], [1.785, 5.447, 24.46], [4.726, 3.383, 16.152], [7.028, 2.597, 22.456], [2.987, 8.832, 15.84], [9.838, 9.905, 18.739], [1.975, 2.483, 16.647], [9.9, 4.336, 15.751], [8.572, -0.013, 19.696], [3.965, 4.356, 15.107], [1.544, 5.937, 16.262], [8.996, 1.427, 20.455], [9.61, 6.722, 16.637], [6.316, 7.489, 15.794], [6.91, 8.634, 16.882], [1.182, -0.114, 17.114], [3.393, 9.038, 18.758], [5.671, 9.657, 17.317], [3.534, 2.623, 17.183], [8.345, 9.221, 20.819], [9.035, 3.019, 16.549], [0.777, 1.708, 18.9], [6.274, 3.566, 16.91], [5.723, 6.098, 16.032], [4.228, 5.852, 15.584], [9.006, 3.564, 18.218], [0.827, 1.453, 17.257]]}, "run_times": ["melt and quench of 2 cells with the learned potential PET-MAD, 64 runs (166 atoms): 1,975 to 5,824 s each on 4 vCPUs (AMD EPYC, Intel Xeon).", "r²SCAN relaxation, 127 runs (166 atoms): 112 to 1,187 s each on 16 vCPUs (AMD EPYC, Intel Xeon).", "HSE06 single point, 4 runs (166 atoms): 580 to 856 s each on 16 vCPUs (AMD EPYC, Intel Xeon)."]}